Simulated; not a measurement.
{"formula": "TlRu2(P2O7)2", "space_group": "P-1", "property": "band gap", "method": {"name": "HSE06, without phonons or spin–orbit coupling", "program": "dft", "known_error": "In our one test on a magnet of a 4d or 5d metal HSE06's gap was about 2 eV wider than the measured one, and in 44 magnetic insulators of 3d metals it missed by 0.7 eV on average."}, "notes": ["Whether the gap is direct is judged in the zone of the magnetic cell, which is twice as large as the crystal's primitive cell and folds its bands.", "Spin–orbit coupling, which is left out, may narrow this gap.", "In our tests on 202 insulators with thallium, it took 0.15 eV off the gap in the median, and up to 1.0.", "HSE06 with spin–orbit coupling isn't set up here for magnets.", "The remaining notes are on the crystal's structure and ground state.", "The ground state's band edges weren't searched for again with spin–orbit coupling, so its gap with that may be too wide. The ground state's two gaps alone don't show whether spin–orbit coupling has inverted the bands.", "The magnetic orders were compared without spin–orbit coupling, which is strong on Ru, and can change which is lowest.", "r²SCAN can choose the wrong magnetic order, or give one to a crystal that really has none."], "caution": "Some of these results are doubtful; see the notes after them.", "values": {"band_gap_eV": 1.05, "gap_type": "direct", "least_direct_gap_eV": 1.05, "band_gap_with_spin_orbit_eV": null}, "structure": {"cell": {"a": 4.814, "b": 7.267, "c": 7.903, "alpha": 91.07, "beta": 92.34, "gamma": 105.42}, "sites": [["Tl", "1a", 0, 0, 0], ["Ru", "1b", 0, 0, 0.5], ["Ru", "1e", 0.5, 0.5, 0], ["P", "2i", 0.0272, 0.618, 0.751], ["P", "2i", 0.383, 0.7553, 0.3098], ["O", "2i", 0.0963, 0.8022, 0.6604], ["O", "2i", 0.1227, 0.3653, 0.0828], ["O", "2i", 0.1898, 0.5485, 0.3609], ["O", "2i", 0.1981, 0.8963, 0.3137], ["O", "2i", 0.3021, 0.5568, 0.7901], ["O", "2i", 0.3647, 0.2028, 0.5633], ["O", "2i", 0.4636, 0.7384, 0.1236]], "relaxed_in": "r²SCAN", "starting_structure": "a guess, made by putting other elements into another crystal's structure, and relaxing or resizing it with learned potentials"}, "ground_state": {"method": "r²SCAN", "program": "dft", "energy_above_hull_meV_per_atom": 0, "band_gap_eV": 0.12, "band_gap_with_spin_orbit_eV": 0.08, "magnetic_order": "antiferromagnetic", "kind_of_order_is_decided_in_this_method": false}, "notes_on_the_results": {"notes": ["HSE06 can hold up moments and open a false gap in a compound of a 4d or 5d metal that is really a metal, as many ruthenates and molybdates are."]}, "run_times": {"this_property": ["HSE06 single point with band energies (42 atoms, 18 k-points, bands at 8 k-points, spin-polarised): 1.7 min on 32 vCPUs (Intel Xeon)."]}}